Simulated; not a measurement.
{"formula": "Hf2MnRu", "space_group": "Fm-3m", "property": "magnetocrystalline anisotropy and orbital moments", "method": {"name": "r²SCAN with spin–orbit coupling, in the projected form, by second variation, summed by tetrahedra", "program": "dft", "known_error": "On 20 ferromagnetic metals in our tests, given their measured structures and orders, it had the measured easy direction for 16 and the anisotropy constant within a factor of two for 10, but another order can reverse its sign. r²SCAN has no unique form for spins that can tilt. On 60 random magnets with small cells, in the DFT code but with smearing, older PAW data and coarser k-meshes, the spin–orbit part in its multicollinear form, which we trust less, differed from the projected form's by a median of 21%, and had the other sign for 6. In the projected form, second variation came within 10% of self-consistent runs for 56 of the 58 of those that had both."}, "notes": ["With so heavy an element, second variation can be a third off a self-consistent result.", "The anisotropy is for 0 K, and includes the dipolar energy. We haven't tested the orbital moments against measurements.", "The remaining notes are on the crystal's structure and ground state.", "r²SCAN can give a metal moments that are too large, or that the real one lacks, and can choose the wrong order."], "caution": "The crystal's structure or ground state is in some doubt; see the notes after the results.", "values": {"anisotropy_constant_MJ_per_m3": 1.33, "anisotropy_energy_meV_per_magnetic_atom": 1.1, "easy_axis": "c", "direction_is_clear_of_the_k_point_error": true, "spin_magnetisation_T": 0.2, "orbital_moments_μB": {"spins along c": {"Hf": -0.024, "Mn": -0.013, "Ru": 0.004}, "spins along a": {"Hf": -0.023, "Mn": -0.012, "Ru": 0.008}}}, "structure": {"cell": {"a": 6.445}, "sites": [["Hf", "8c", 0.25, 0.25, 0.25], ["Mn", "4a", 0, 0, 0], ["Ru", "4b", 0.5, 0.5, 0.5]], "relaxed_in": "r²SCAN", "starting_structure": "a calculated one from the Alexandria database"}, "ground_state": {"method": "r²SCAN", "program": "dft", "energy_above_hull_meV_per_atom": 104, "magnetic_order": "ferromagnetic"}, "notes_on_the_results": {"notes": ["Spin–orbit coupling is added to the collinear state by second variation. In r²SCAN the spin moments within atomic spheres are Hf −0.14; Mn 3.15 and 0.03; Ru 0.18 and 0.09 μB.", "The easy axis is c. Spins at right angles to it, along a, cost 1.11 meV per magnetic atom more, so K = 1.33 MJ/m³, to within about 0.12 from the k-points and how they are summed. The order has less symmetry than the crystal, and these directions are for one of its domains.", "In meV per magnetic atom, the energy along a less that along c is made of +1.18 from spin–orbit coupling in second variation with smearing, −0.05 from removing the smearing and −0.02 from the dipolar fields between the atoms (without a sample's shape). Half the change in each element's spin–orbit energy is Hf +0.86, Mn +0.61, Ru −0.35. That splits what two elements cause together equally between them, and would add up to the first part if second order were exact.", "Orbital moments are means over a site's atoms, projected on orthogonalised (Löwdin) atomic orbitals, in second variation, and positive where parallel to the atom's spin.", "The anisotropy field 2|K|/M would be 17.0 T and the hardness 6.56, but no field, magnetic hardness or energy product is given as a value where μ₀M is under 0.2 T.", "The dipolar part is summed over the spin density of the run without spin–orbit coupling. It leaves out each atom's field on itself, taking an atom to be all the points that lie nearest to it.", "In its projected form, r²SCAN sees the spin density only along the direction that is being tested, so a tilt of the spins away from that direction has no exchange field.", "The finest k-mesh has 6,912 points. The directions' energies are summed on it by tetrahedra, which have no smearing but converge more slowly with the k-mesh. The density, the spin and orbital moments and the elements' shares have a Gaussian smearing of 0.1 eV. The PAW data and the cutoff, of 528 eV, are the defaults of the DFT code.", "The remaining notes are on the crystal's structure and ground state.", "In its magnetic order, a distortion strains the crystal by up to 1.3% and shifts atoms by up to 0.06 Å, which is averaged out in the structure that is given."]}, "run_times": {"this_property": ["r²SCAN single point (8 atoms, 256 k-points, spin-polarised): 23 s on 4 vCPUs (Intel Xeon).", "NumPy and SciPy, dipolar sum over the spin density: 5 s on 4 vCPUs (Intel Xeon).", "r²SCAN single point with force-theorem magnetic anisotropy, continued from the converged state, 2 runs (8 atoms, 256 k-points, spin-polarised): 4.6 min (2,048-point k-mesh for the non-self-consistent bands) and 6.9 min (6,912-point k-mesh for the non-self-consistent bands) on 4 vCPUs (Intel Xeon).", "Together these used 48 vCPU-minutes."]}}